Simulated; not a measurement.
{"formula": "C5H7N3O2S", "space_group": "P2_1/c", "property": "Bader charges", "method": {"name": "r²SCAN+rVV10, with Bader's analysis of the density", "program": "our DFT code", "known_error": "In our tests on over 100 crystals, our DFT code's and VASP's mean charges of an element differed by 0.01 e in the median, and by about 0.3 e at most, in perchlorates, where our DFT code's match a calculation with all the electrons."}, "notes": ["Sites are numbered by element in the order of the structure's list, and are given only where an element's atoms differ by 0.05 e or more.", "A Bader charge is not an oxidation state: in a salt it's usually smaller, and in an alloy it also counts how the atoms share the space.", "Our own script averages the atoms' charges, and gives any maximum of the density on a bond between two like atoms of a non-metal or metalloid to those atoms.", "The remaining notes are on the crystal's structure and ground state.", "In a crystal of molecules, the gap in r²SCAN+rVV10 was typically 35 to 45% narrower than by G₀W₀ in our tests."], "values": {"mean_charges_e": {"C": 0.77, "H": 0.24, "O": -1.25, "N": -1.0, "S": -0.01}, "charges_of_unlike_sites_e": {"C1": 1.72, "C2": 1.09, "C3": 0.33, "C4": 0.68, "C5": 0.0, "H1": 0.65, "H2": 0.13, "H3": 0.08, "H4": 0.52, "H5": 0.13, "H6": 0.07, "H7": 0.08, "N1": -0.8, "N2": -1.31, "N3": -0.88}, "mean_basin_volumes_Å3": {"C": 7.4, "H": 4.7, "O": 17.6, "N": 13.1, "S": 28.8}}, "structure": {"cell": {"a": 5.137, "b": 8.934, "c": 15.578, "beta": 100.07}, "sites": [["C", "4e", -0.0052, 0.1589, 0.1923], ["C", "4e", 0.1306, 0.7384, 0.5999], ["C", "4e", 0.1606, 0.611, 0.2383], ["C", "4e", 0.1755, 0.0861, 0.3968], ["C", "4e", 0.3588, 0.6392, 0.6278], ["H", "4e", 0.0416, 0.6512, 0.4325], ["H", "4e", 0.1813, 0.4891, 0.24], ["H", "4e", 0.3263, 0.5698, 0.6827], ["H", "4e", 0.346, 0.1282, 0.5281], ["H", "4e", 0.3588, 0.6589, 0.254], ["H", "4e", 0.3889, 0.5676, 0.5739], ["H", "4e", 0.5376, 0.704, 0.6507], ["O", "4e", 0.1172, 0.6028, 0.3836], ["O", "4e", 0.1926, 0.236, 0.2045], ["N", "4e", 0.0185, 0.2376, 0.9773], ["N", "4e", 0.0414, 0.6553, 0.1513], ["N", "4e", 0.2044, 0.1544, 0.4745], ["S", "4e", 0.3615, 0.5477, 0.8626]], "relaxed_in": "r²SCAN+rVV10", "starting_structure": "a measured one from the Crystallography Open Database"}, "ground_state": {"method": "r²SCAN+rVV10", "program": "our DFT code", "energy_above_hull_meV_per_atom": 177, "magnetic_order": "none"}, "notes_on_the_results": {"notes": ["The remaining notes are on the crystal's structure and ground state.", "Its volume ends 7% smaller than in the measured structure from which it began. The calculation leaves out thermal and zero-point expansion."]}, "run_times": {"this_property": ["Our DFT code, r²SCAN+rVV10 single point with Bader charges (72 atoms, 60 k-points): 29 s on 16 vCPUs (AMD EPYC)."]}}